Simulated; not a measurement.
{"material": "amorphous SiO₂/largely crystalline HfO₂ with an oxide layer of 50% Nb and 50% Zr", "family": "dipole layers between amorphous silica and largely crystalline hafnia", "design": {"dopant": "Nb", "codopant": "Zr", "share": 50}, "added_cations_1e14_per_cm2": {"Nb": 3.63, "Zr": 3.63}, "method": "Learned potentials made this structure. NEP89 quenched the two films, and PET-MAD relaxed them, and then, with every mass set to 25 u, melted the middle of the stack at 5000 K, held it at 3200 K for 4.5 ps, cooled it to 1400 K in 9 ps and then to 100 K, and relaxed it. r²SCAN at 500 eV (PAW, Γ point, dipole correction) then relaxed it for up to 12 steps, towards 0.12 eV/Å. Atoms tagged 0 stayed where the potentials put them, and those tagged 2 moved as one body. The undoped stacks' and crystalline oxides' values were calculated beforehand in the DFT code, with the same PAW files. A threshold shift is the vacuum step of a blank, which is the same stack with a layer of HfO₂, less this stack's.", "check_against_measurements": "This method missed its check: for six elements, differences between mean shifts were 0.32 V off, where 0.25 was allowed and predicting no change gives 0.44. That supports a large change's direction, and not its size. The other quantities are unchecked. No measured shift was compared for Nb. No measured shift was compared for Zr.", "limits": "There is no silicon channel, gate metal or fixed charge, and the layer was put at the interface by hand. The potentials have no explicit long-range electrostatics. PET-MAD's energies favour large dipoles more than r²SCAN's do, so it probably exaggerates differences between layers. The slab's free faces can set its gap. The melt's height is fixed by an assumed volume for each oxide, which the added thickness mostly repeats.", "note": "This is one small glass. Its step scatters from glass to glass by 0.6 to 1.2 V, depending on the layer, so only the mean of many is a prediction. A state's shares are as the DFT code divides it among the atoms, and another division would give other shares.", "zero_of_the_shifts": "The blank only adds HfO₂ to HfO₂, which should shift nothing, yet its vacuum step lies 0.26 ± 0.05 V from that of the stack with no layer, for an unknown cause. So the zero of these shifts is unsure by about that much, and those from the blank were mostly more negative than the measured ones. This layer's mean shift is negative from the blank and positive from the stack with no layer, so the calculation doesn't show which way it moves a threshold.", "threshold_shift_of_all_cells_V": {"mean": -0.132, "standard_error": 0.067, "cells": 126, "mean_from_the_stack_with_no_layer": 0.133}, "r2SCAN": {"vacuum_step_hafnia_less_silica_eV": -1.27, "slab_gap_eV": 3.724, "highest_filled_state_shares": {"O": 0.94, "Si": 0.0, "Hf": 0.01, "Zr": 0.02, "Nb": 0.02}, "lowest_empty_state_shares": {"O": 0.34, "Si": 0.01, "Hf": 0.02, "Zr": 0.03, "Nb": 0.61}, "threshold_shift_V": 0.302, "largest_force_left_eV_per_angstrom": 0.437, "dopants": {"Nb": {"effective_coordination_number": 4.36, "oxygen_bond_angstrom": 1.89, "share_of_its_oxygens_on_Si": 0.31, "share_of_its_oxygens_on_Hf": 0.31}, "Zr": {"effective_coordination_number": 5.18, "oxygen_bond_angstrom": 2.071, "share_of_its_oxygens_on_Si": 0.25, "share_of_its_oxygens_on_Hf": 0.5}}, "Si_O_Si_bridges": 44, "oxygens_on_one_Si": 8, "O_O_bonds": 0}, "structure_from_the_learned_potentials": {"cell_angstrom": [10.5, 10.5, 30.0], "elements": "O O O Si O O Si O O Si Si Si O O Si Si O Si O Si O Si Si Si O O Si O Si O O O Si Si O O Si O O Si O O Si O O O O O O O O O O Si O Si Si O O Si O O O O O O O O Si O O O O Hf Hf O O O O O O O O Hf Hf O O Hf O O O Hf O O O O Hf Hf O O O O Hf O Hf O O O Hf O Hf Hf O O O O O Hf Hf Hf O O O Hf Hf O O Hf O Hf O O O Hf O Hf O O O O Hf O Hf O O Zr Nb Nb O O O O O O Nb O O O Nb Zr O O Zr O O O O O O Zr", "tags": "01101111001111000100001000001101110101111011110100001100111001111000101021211221222121121211111111222211122221221211122112212211122222112112221111111111111111111111111111", "positions_angstrom": [[9.99, 1.163, 5.653], [6.562, 1.173, 11.471], [2.729, 9.17, 14.268], [6.334, 0.602, 7.443], [10.215, 8.306, 9.585], [0.795, 5.954, 10.395], [9.122, 2.954, 11.021], [0.954, 8.522, 11.667], [8.33, 4.993, 8.145], [7.31, 4.896, 9.409], [0.006, 1.7, 9.558], [4.324, 8.67, 10.143], [7.499, 9.04, 10.847], [0.167, 3.118, 10.436], [10.016, 8.405, 8.033], [2.273, 7.023, 7.263], [2.165, 5.665, 6.365], [7.7, 7.444, 11.194], [5.89, 4.426, 8.729], [10.462, 2.546, 6.442], [2.137, 4.033, 8.434], [7.879, 7.685, 6.219], [3.68, 4.349, 12.253], [8.198, 4.75, 6.528], [9.816, 9.944, 7.532], [5.176, 10.099, 6.891], [4.969, 8.501, 7.113], [7.59, 0.715, 6.424], [5.388, 1.689, 12.526], [7.178, 6.394, 10.05], [8.616, 7.689, 7.657], [4.354, 2.854, 12.041], [9.212, 3.782, 14.038], [0.127, 7.378, 10.836], [2.608, 6.528, 8.788], [7.929, 3.922, 10.534], [9.007, 10.452, 6.207], [1.288, 5.312, 16.959], [3.057, 4.729, 10.802], [6.643, 10.373, 10.41], [2.136, 0.235, 12.276], [3.49, 7.952, 6.668], [5.266, 6.97, 12.745], [6.86, 7.142, 12.529], [8.993, 1.487, 10.255], [4.565, 0.402, 13.117], [8.546, 9.016, 5.456], [9.189, 3.044, 12.625], [6.987, 0.029, 8.808], [0.841, 7.789, 7.312], [8.214, 6.169, 5.686], [1.482, 3.083, 6.081], [4.517, 7.698, 11.452], [3.042, 0.147, 13.623], [6.249, 7.796, 6.375], [5.566, 3.624, 7.33], [2.093, 5.228, 9.626], [9.232, 7.08, 11.588], [0.914, 0.432, 10.0], [2.477, 4.132, 6.849], [10.492, 2.224, 8.025], [6.097, 2.357, 13.84], [5.066, 10.052, 10.482], [2.782, 9.157, 10.028], [4.862, 5.401, 12.625], [5.664, 2.043, 7.643], [4.088, 3.887, 6.702], [4.992, 8.235, 8.701], [1.668, 9.85, 10.99], [6.736, 4.058, 6.282], [0.174, 3.608, 14.851], [9.41, 3.754, 6.098], [3.556, 0.316, 22.53], [9.163, 0.213, 20.434], [2.144, 5.573, 23.015], [2.555, 4.492, 13.421], [2.424, 9.187, 20.676], [8.765, 2.074, 24.495], [8.766, 9.07, 24.496], [2.35, 3.811, 19.012], [1.029, 0.324, 22.73], [6.28, 3.825, 22.73], [0.707, 9.074, 24.542], [6.394, 5.589, 19.232], [10.06, 0.323, 24.122], [8.754, 5.312, 14.085], [1.125, 2.181, 17.127], [2.145, 9.073, 23.016], [10.223, 3.424, 18.76], [8.766, 5.575, 24.497], [9.633, 0.619, 16.265], [9.021, 3.716, 20.439], [7.679, 1.907, 20.614], [8.274, 10.008, 18.575], [7.648, 5.574, 20.928], [1.111, 6.616, 14.718], [3.767, 7.326, 20.386], [6.33, 2.29, 19.012], [8.808, 7.318, 22.538], [3.515, 9.071, 24.488], [8.808, 0.318, 22.539], [0.706, 2.074, 24.543], [1.066, 8.873, 19.116], [1.223, 8.994, 16.975], [1.181, 5.562, 19.032], [6.281, 0.326, 22.73], [3.555, 3.82, 22.532], [1.027, 3.823, 22.727], [4.808, 7.323, 24.117], [2.394, 7.229, 18.93], [7.396, 9.074, 23.023], [2.143, 2.074, 23.015], [7.655, 9.102, 20.878], [5.954, 2.073, 24.544], [7.706, 1.959, 17.343], [10.196, 8.936, 20.685], [0.257, 0.26, 19.045], [4.808, 0.322, 24.116], [10.06, 3.822, 24.121], [1.205, 2.038, 19.32], [2.474, 2.019, 20.922], [1.03, 7.322, 22.729], [6.281, 7.325, 22.732], [3.789, 3.884, 20.421], [4.808, 3.823, 24.116], [5.955, 5.573, 24.544], [3.166, 3.798, 15.922], [6.433, 8.958, 19.169], [5.131, 7.272, 18.626], [7.395, 2.074, 23.022], [3.513, 2.071, 24.486], [3.515, 5.574, 24.487], [0.708, 5.572, 24.542], [10.06, 7.322, 24.121], [2.981, 0.938, 18.596], [9.063, 7.21, 20.414], [3.557, 7.319, 22.531], [4.968, 2.191, 20.622], [10.388, 7.255, 18.801], [8.805, 3.822, 22.539], [7.395, 5.574, 23.024], [5.955, 9.075, 24.543], [3.974, 0.407, 20.364], [2.402, 5.59, 20.861], [2.764, 1.12, 14.884], [5.341, 7.473, 16.305], [6.679, 1.87, 15.585], [1.944, 8.068, 15.581], [8.959, 8.223, 16.049], [4.921, 9.013, 20.569], [4.956, 5.644, 20.663], [7.666, 7.218, 18.967], [6.62, 5.995, 16.534], [5.181, 1.936, 16.705], [8.376, 9.89, 16.657], [5.102, 7.488, 14.281], [3.342, 7.236, 16.375], [5.123, 3.942, 18.781], [1.729, 4.749, 15.231], [8.499, 6.211, 15.863], [10.186, 5.42, 20.477], [5.649, 0.352, 19.043], [9.679, 2.785, 16.858], [8.336, 2.913, 15.103], [6.382, 8.993, 17.017], [9.201, 4.797, 16.85], [10.208, 2.009, 20.801], [7.616, 3.956, 19.012], [7.15, 0.153, 15.249], [3.057, 1.938, 16.656]]}, "structure_after_r2SCAN": {"cell_angstrom": [10.5, 10.5, 30.0], "elements": "O O O Si O O Si O O Si Si Si O O Si Si O Si O Si O Si Si Si O O Si O Si O O O Si Si O O Si O O Si O O Si O O O O O O O O O O Si O Si Si O O Si O O O O O O O O Si O O O O Hf Hf O O O O O O O O Hf Hf O O Hf O O O Hf O O O O Hf Hf O O O O Hf O Hf O O O Hf O Hf Hf O O O O O Hf Hf Hf O O O Hf Hf O O Hf O Hf O O O Hf O Hf O O O O Hf O Hf O O Zr Nb Nb O O O O O O Nb O O O Nb Zr O O Zr O O O O O O Zr", "tags": "01101111001111000100001000001101110101111011110100001100111001111000101021211221222121121211111111222211122221221211122112212211122222112112221111111111111111111111111111", "positions_angstrom": [[9.99, 1.163, 5.653], [6.756, 1.014, 11.435], [2.929, 9.095, 14.165], [6.334, 0.602, 7.443], [10.246, 8.229, 9.576], [0.902, 5.931, 10.481], [9.147, 2.949, 10.966], [0.992, 8.535, 11.649], [8.33, 4.993, 8.145], [7.31, 4.896, 9.409], [0.058, 1.699, 9.554], [4.346, 8.567, 10.154], [7.713, 8.974, 10.77], [0.206, 3.126, 10.412], [10.016, 8.405, 8.033], [2.273, 7.023, 7.263], [2.165, 5.665, 6.365], [7.779, 7.4, 11.199], [5.89, 4.426, 8.729], [10.462, 2.546, 6.442], [2.137, 4.033, 8.434], [7.879, 7.685, 6.219], [3.911, 4.061, 11.972], [8.198, 4.75, 6.528], [9.816, 9.944, 7.532], [5.176, 10.099, 6.891], [4.969, 8.501, 7.113], [7.59, 0.715, 6.424], [5.536, 1.506, 12.406], [7.211, 6.373, 10.064], [8.616, 7.689, 7.657], [4.544, 2.579, 11.708], [9.279, 3.61, 14.052], [0.185, 7.352, 10.854], [2.608, 6.528, 8.788], [7.925, 3.863, 10.462], [9.007, 10.452, 6.207], [1.292, 4.817, 16.587], [3.177, 4.594, 10.652], [6.763, 10.241, 10.393], [2.238, 0.231, 12.253], [3.49, 7.952, 6.668], [5.285, 6.667, 12.516], [6.826, 7.181, 12.477], [9.057, 1.466, 10.229], [4.725, 0.237, 13.028], [8.546, 9.016, 5.456], [9.162, 3.127, 12.542], [6.987, 0.029, 8.808], [0.841, 7.789, 7.312], [8.214, 6.169, 5.686], [1.482, 3.083, 6.081], [4.435, 7.428, 11.324], [3.197, 0.093, 13.565], [6.249, 7.796, 6.375], [5.566, 3.624, 7.33], [2.133, 5.207, 9.618], [9.297, 7.005, 11.609], [0.978, 0.437, 9.986], [2.477, 4.132, 6.849], [10.492, 2.224, 8.025], [6.191, 2.22, 13.723], [5.228, 9.816, 10.622], [2.854, 9.18, 10.034], [5.157, 5.075, 12.221], [5.664, 2.043, 7.643], [4.088, 3.887, 6.702], [4.992, 8.235, 8.701], [1.729, 9.86, 10.985], [6.736, 4.058, 6.282], [0.316, 3.204, 14.615], [9.41, 3.754, 6.098], [3.612, -0.546, 22.111], [9.251, -0.616, 20.034], [2.2, 4.711, 22.596], [2.845, 4.059, 13.181], [2.5, 8.382, 20.228], [8.82, 1.212, 24.075], [8.822, 8.208, 24.076], [2.522, 2.98, 18.466], [1.084, -0.539, 22.31], [6.336, 2.962, 22.311], [0.762, 8.212, 24.122], [6.426, 4.736, 18.75], [10.116, -0.54, 23.702], [8.9, 5.099, 14.425], [1.321, 1.485, 16.775], [2.2, 8.211, 22.596], [10.422, 2.621, 18.478], [8.821, 4.712, 24.078], [9.83, -0.002, 15.838], [9.105, 2.843, 20.053], [7.775, 1.028, 20.216], [8.348, 9.272, 18.2], [7.663, 4.805, 20.491], [1.663, 6.202, 14.339], [3.844, 6.518, 19.976], [6.403, 1.436, 18.588], [8.864, 6.455, 22.118], [3.57, 8.209, 24.069], [8.864, -0.544, 22.119], [0.762, 1.212, 24.123], [1.1, 8.003, 18.697], [1.226, 8.351, 16.64], [1.194, 4.673, 18.642], [6.336, -0.537, 22.31], [3.611, 2.958, 22.112], [1.083, 2.961, 22.308], [4.864, 6.461, 23.697], [2.384, 6.364, 18.618], [7.452, 8.212, 22.603], [2.198, 1.212, 22.595], [7.725, 8.2, 20.451], [6.01, 1.211, 24.124], [7.913, 1.172, 16.996], [10.263, 8.052, 20.254], [0.356, -0.578, 18.667], [4.863, -0.54, 23.696], [10.116, 2.96, 23.702], [1.308, 1.151, 18.934], [2.554, 1.226, 20.525], [1.085, 6.46, 22.309], [6.337, 6.462, 22.312], [3.862, 3.051, 20.018], [4.864, 2.961, 23.696], [6.01, 4.711, 24.124], [3.425, 3.654, 15.763], [6.522, 8.168, 18.766], [5.232, 6.498, 18.302], [7.45, 1.212, 22.602], [3.569, 1.209, 24.066], [3.571, 4.712, 24.067], [0.764, 4.71, 24.122], [10.116, 6.46, 23.701], [3.147, 0.253, 18.244], [9.102, 6.358, 20.018], [3.613, 6.457, 22.111], [5.079, 1.371, 20.225], [10.348, 6.389, 18.266], [8.861, 2.959, 22.119], [7.451, 4.712, 22.604], [6.01, 8.213, 24.123], [4.068, -0.417, 19.964], [2.435, 4.65, 20.444], [3.015, 1.124, 14.77], [5.476, 6.67, 16.008], [6.848, 1.332, 15.282], [2.258, 7.729, 15.282], [9.138, 7.714, 15.781], [5.005, 8.193, 20.187], [4.986, 4.793, 20.208], [7.807, 6.37, 18.455], [6.725, 5.162, 16.504], [5.403, 1.247, 16.494], [8.511, 9.349, 16.251], [4.88, 6.881, 14.065], [3.554, 7.06, 16.348], [5.149, 3.075, 18.321], [1.915, 4.348, 14.888], [8.733, 5.739, 16.407], [10.218, 4.611, 20.097], [5.732, -0.492, 18.643], [9.924, 2.08, 16.479], [8.5, 2.437, 14.895], [6.546, 8.176, 16.597], [9.342, 4.012, 16.829], [10.29, 1.146, 20.431], [7.651, 3.089, 18.695], [7.287, -0.372, 14.824], [3.344, 1.823, 16.624]]}, "run_times": ["melt and quench of 2 cells with the learned potential PET-MAD, 64 runs (170 atoms): 2,002 to 7,638 s each on 4 vCPUs (AMD EPYC, Intel Xeon).", "r²SCAN relaxation, 128 runs (170 atoms): 120 to 1,322 s each on 16 vCPUs (AMD EPYC, Intel Xeon).", "HSE06 single point, 4 runs (170 atoms): 693 to 792 s each on 16 vCPUs (AMD EPYC)."]}